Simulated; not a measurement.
{"formula": "YPd2Ga3", "space_group": "P6/mmm", "property": "surface energy and work function", "of": {"face": "(0 0 0 1)", "terminations": ["3 Ga, with YPd2 at 2.12 Å beneath it as cut", "YPd2, with 3 Ga at 2.12 Å beneath it as cut"]}, "method": {"name": "r²SCAN on a slab", "program": "dft", "known_error": "In our r²SCAN tests, work functions were 0.2 eV too low on average and up to 0.7 (37 faces of 16 crystals), and five elements' mean surface energies within 21% of measurement; compounds' are untested."}, "notes": ["The surface stress is rough: in our test on one face of a metal, it went from 0.8 to 1.9 N/m with the mesh and the thickness.", "The cut breaks 24.6 Pd–Ga (2.62 Å) and 24.6 Y–Ga (3.40 Å) bonds per nm², for the two new faces together.", "The slab's two sides differ, so its energy and stress are their means, and any pair of numbers is in the order of the terminations.", "The slab is bare and stoichiometric. A learned potential (PET-OMat) chose its cut and starting positions, from which r²SCAN relaxed it, with its middle held. A reconstruction may have been missed, and no other thickness was tried."], "caution": "Some of these results are doubtful; see the notes after them.", "structure": {"cell": {"a": 5.308, "c": 4.245}, "sites": [["Y", "1a", 0, 0, 0], ["Pd", "2c", "1/3", "2/3", 0], ["Ga", "3g", 0.5, 0, 0.5]], "relaxed_in": "r²SCAN", "starting_structure": "a calculated one from the Alexandria database", "slab": {"atoms": 24, "thickness_A": 17.0, "surface_cell": {"a": 5.31, "b": 5.31, "gamma": 120.0}}}, "values": {"mean_surface_energy_J_per_m2": 1.68, "work_function_eV": [4.94, 4.09], "mean_tensile_surface_stress_averaged_over_directions_N_per_m": 1.9, "outer_atoms_move_out_from_slab_middle_A": [{"Ga": 0.08}, {"Y": -0.13, "Pd": -0.07}]}, "ground_state": {"method": "r²SCAN", "program": "dft", "energy_above_hull_meV_per_atom": 7, "magnetic_order": "none"}, "notes_on_the_results": {"notes": ["Relaxed in a learned potential, the crystal itself gains a little by distorting, which may have lowered this surface energy by up to 0.10 J/m².", "Another cut of this face gives 1.67 J/m²."]}, "run_times": {"this_property": ["The learned potential PET-OMat, first guess at the structure, which DFT may not use (6 atoms): 7 s on 4 vCPUs (Intel Xeon).", "The learned potential PET-OMat, screening and relaxations of candidate slabs, 3 runs (at most 112 atoms): from 54 s (1 face) to 6.0 min (12 faces) on 16 vCPUs (AMD EPYC), summing to 8.6 min.", "r²SCAN relaxation in a fixed cell, 6 runs (cell with vacuum): from 21 s (24 atoms, 49 k-points, 7 steps) to 5.8 min (60 atoms, 24 k-points, 5 steps) on 16 vCPUs, summing to 13 min.", "r²SCAN single point, 9 runs: from 17 s (24 atoms, 121 k-points, cell with vacuum) to 4.6 min (60 atoms, 48 k-points, cell with vacuum) on 16 vCPUs, summing to 14 min.", "r²SCAN single point, 3 runs (6 atoms): from 22 s (1,936 k-points) to 87 s (2,541 k-points) on 4 vCPUs (Intel Xeon), summing to 3.0 min.", "Together these used 9.6 vCPU-hours.", "These runs were for 6 cuts of its faces together."]}}